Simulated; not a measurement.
{"formula": "K2PmTbSe4", "space_group": "P2/m", "property": "relaxed structure and formation energy", "method": {"name": "r²SCAN+rVV10", "program": "our DFT code"}, "notes": ["A learned potential took the relaxation's first steps, and DFT finished it. No distortion of lower symmetry was looked for, except any that an order of spins or orbitals brings, so the crystal may be unstable against one.", "The hull is built from a list of measured and predicted phases of these elements, in the same method. Most of those were relaxed by a learned potential and then loosely by DFT, which in a few left the potential's cell as it was.", "The density takes Pm's mass number as 145.", "A label such as K1 counts that element's sites, in the structure's order.", "The formation energy is relative to bcc K, double hcp Pm, hcp Tb (taken without spin, though weak 5d moments would lower that metal by about 20 meV per atom in r²SCAN with 4f frozen) and trigonal Se.", "Our list of phases has no other structure of this formula, so none was compared.", "Pm and Tb are calculated as trivalent, with their 4f electrons held in the core, so those moments and levels are left out. Their PAW files are pslibrary's, regenerated with an added f projector that was set by agreement with VASP.", "Holding 4f in the core leaves false steps in formation energy from one lanthanide to the next. The energy above the hull mostly cancels these steps. A frozen 4f shell overstates the lanthanides' contraction. In our r²SCAN tests against measured cells, insulators' volumes were typically 2% too large with Pr or Nd and 1 to 2% too small with Dy to Tm, against 0.5% too large with Y, La or Lu.", "Promethium has no stable isotope, so this crystal is radioactive.", "The gap in r²SCAN+rVV10 is usually too narrow, but the 4f levels that are left out, above all Pr's and Tb's, can really lie inside a wide gap, and make the real one narrower still."], "structure": {"cell": {"a": 7.334, "b": 4.233, "c": 7.948, "beta": 107.91}, "sites": [["K", "1a", 0, 0, 0], ["K", "1e", 0.5, 0.5, 0], ["Pm", "1f", 0, 0.5, 0.5], ["Tb", "1g", 0.5, 0, 0.5], ["Se", "2m", 0.2424, 0, 0.712], ["Se", "2n", 0.2683, 0.5, 0.2905]], "relaxed_in": "r²SCAN+rVV10", "before_relaxation": {"source": "a calculated one from the Alexandria database", "space_group": "P2/m", "cell": {"a": 7.405, "b": 4.276, "c": 8.079, "beta": 107.8}, "sites": [["K", "1a", 0, 0, 0], ["K", "1e", 0.5, 0.5, 0], ["Pm", "1f", 0, 0.5, 0.5], ["Tb", "1g", 0.5, 0, 0.5], ["Se", "2m", 0.2411, 0, 0.7088], ["Se", "2n", 0.269, 0.5, 0.2933]]}}, "values": {"formation_energy_eV_per_atom": -2.049, "energy_above_hull_meV_per_atom": 2, "band_gap_eV": 2.17, "gap_is_direct": true, "least_direct_gap_eV": 2.17, "density_g_per_cm3": 4.94, "volume_Å3_per_atom": 29.34, "magnetic_order_without_4f_moments": "none", "dimensions_of_bonding": 3, "is_polar": false, "nearest_neighbours_Å": {"Tb–Se": 2.89, "Pm–Se": 2.94, "K–Se": 3.26}, "neighbours": {"K1": "6 Se at 3.30 Å [KSe₆ octahedron, angles 80 to 100°]", "K2": "6 Se at 3.26 Å [KSe₆ octahedron, angles 80 to 100°]", "Pm": "6 Se at 2.94 Å [PmSe₆ octahedron, angles 86 to 94°]", "Tb": "6 Se (2 at 2.89 and 4 at 2.90 Å) [TbSe₆ octahedron, angles 86 to 94°]", "Se1": "1 Tb at 2.89 Å, 2 Pm at 2.94 Å and 3 K (2 at 3.26 and 1 at 3.30 Å)", "Se2": "2 Tb at 2.90 Å, 1 Pm at 2.94 Å and 3 K (1 at 3.26 and 2 at 3.30 Å)"}, "lowest_mixture_of_other_formulas": [{"formula": "KPmSe2", "space_group": "R-3m", "share_of_atoms": 0.5, "formation_energy_eV_per_atom": -2.043, "structure_is_by_analogy": true}, {"formula": "KTbSe2", "space_group": "R-3m", "share_of_atoms": 0.5, "formation_energy_eV_per_atom": -2.06, "structure_is_by_analogy": true}], "energy_above_that_mixture_meV_per_atom": 2}, "notes_on_the_results": {"notes": ["Through its 6 Se, Pm shares edges with 2 Pm and 4 Tb. Through its 6 Se, Tb shares edges with 4 Pm and 2 Tb. That count leaves out K.", "No moments survive from a start with parallel spins.", "The band gap is direct, at Γ. The conduction bands are as low at the zone-boundary point k = (0.5, 0.5, −0.5), to within 0.01 eV. Here k is in the reciprocal axes of the conventional cell."], "on_the_method": {"known_error": "On compounds with a large volume per atom in our tests, it missed measured formation enthalpies by 0.06 eV per atom and volumes by 1.7% on average. Its competing phases and elements may have used any of our builds. Put on one zero, their energies agreed within 0.13 meV per atom in nine of ten, but about one magnetic run in fifty ended in another state."}}, "run_times": {"relaxation_and_ground_state": ["The learned potential PET-OMat, first guess at the structure, which DFT may not use (8 atoms): 10 s on 4 vCPUs (AMD EPYC).", "Our DFT code, r²SCAN+rVV10 single point, 2 runs (8 atoms): 24 s (168 k-points) and 42 s (36 k-points, spin-polarised) on 4 vCPUs (Intel Xeon).", "Our DFT code, r²SCAN+rVV10 relaxation (8 atoms, 36 k-points, 5 steps): 19 s on 4 vCPUs (Intel Xeon).", "Our DFT code, r²SCAN+rVV10 single point with band energies (8 atoms, 36 k-points, bands at 108 k-points): 6 s on 16 vCPUs (Intel Xeon).", "Our DFT code, r²SCAN+rVV10 single point with band energies (8 atoms, 36 k-points, bands at 20 k-points): 13 s on 4 vCPUs (Intel Xeon).", "Together these used 8.8 vCPU-minutes."]}}